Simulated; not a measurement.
{"formula": "MnNiGa", "space_group": "P6_3/mmc", "property": "relaxed structure and formation energy", "method": {"name": "r²SCAN", "program": "dft", "known_error": "On magnetic metals in our tests, it missed measured formation enthalpies by 0.08 eV per atom and volumes by 2% on average. Its competing phases and elements may have used one too. Put on one zero, their energies agreed within 0.13 meV per atom in nine of ten, but about one magnetic run in fifty ended in another state."}, "notes": ["A learned potential took the relaxation's first steps, and DFT finished it. No distortion of lower symmetry was looked for, except any that an order of spins or orbitals brings, so the crystal may be unstable against one.", "The hull is built from a list of measured and predicted phases of these elements, in the same method. Most of those were relaxed by a learned potential and then loosely by DFT, which in a few left the potential's cell as it was.", "In our tests the cohesive energies of 22 transition metals missed by 0.4 eV per atom on average, and a compound carries its elements' errors in proportion.", "The states at the Fermi level are averaged over about 0.1 eV.", "The formation energy is relative to antiferromagnetic δ-Mn (lower in r²SCAN than its usual form), ferromagnetic fcc Ni and α-Ga.", "Our list of phases has no other structure of this formula, so none was compared.", "The relaxed crystal is itself among the listed phases, one from the Materials Project.", "r²SCAN can give a metal moments that are too large, or that the real one lacks, and can choose the wrong order.", "r²SCAN's large moments on Mn made several metals' volumes over 5% too large in our tests."], "structure": {"cell": {"a": 4.106, "c": 5.329}, "sites": [["Mn", "2a", 0, 0, 0], ["Ni", "2c", "1/3", "2/3", 0.25], ["Ga", "2d", "1/3", "2/3", 0.75]], "relaxed_in": "r²SCAN", "before_relaxation": {"source": "a calculated one from the Materials Project", "space_group": "P6_3/mmc", "cell": {"a": 4.129, "c": 5.166}, "sites": [["Mn", "2a", 0, 0, 0], ["Ni", "2c", "1/3", "2/3", 0.25], ["Ga", "2d", "1/3", "2/3", 0.75]]}}, "values": {"formation_energy_eV_per_atom": -0.368, "energy_above_hull_meV_per_atom": 0, "cohesive_energy_eV_per_atom": 3.94, "band_gap_eV": 0.0, "states_at_fermi_level_per_eV_per_atom": 0.39, "unenhanced_sommerfeld_coefficient_mJ_per_K2_per_mol_of_atoms": 0.92, "density_g_per_cm3": 7.83, "volume_Å3_per_atom": 12.97, "magnetic_order": "ferromagnetic", "kind_of_order_is_decided_in_this_method": true, "net_moment_μB_per_formula_unit": 3.99, "dimensions_of_bonding": 3, "is_polar": false, "nearest_neighbours_Å": {"Ni–Ga": 2.37, "Mn–Mn": 2.66}, "neighbours": {"Mn": "2 Mn at 2.66 Å, 6 Ni at 2.72 Å and 6 Ga at 2.72 Å", "Ni": "5 Ga (3 at 2.37 and 2 at 2.66 Å) and 6 Mn at 2.72 Å", "Ga": "5 Ni (3 at 2.37 and 2 at 2.66 Å) and 6 Mn at 2.72 Å"}, "shortest_distances_of_other_pairs_Å": {"Ni–Ni": 3.57, "Ga–Ga": 3.57}, "lowest_mixture_of_other_formulas": [{"formula": "Ni2MnGa", "space_group": "I4/mmm", "share_of_atoms": 0.667, "formation_energy_eV_per_atom": -0.391, "structure_is_from": "the Materials Project"}, {"formula": "MnGa", "space_group": "P4/mmm", "share_of_atoms": 0.333, "formation_energy_eV_per_atom": -0.236, "structure_is_from": "the Materials Project"}], "energy_above_that_mixture_meV_per_atom": -29}, "run_times": {"relaxation_and_ground_state": ["r²SCAN single point, 8 runs (spin-polarised): from 9 s (6 atoms, 180 k-points) to 80 s (12 atoms, 720 k-points) on 4 vCPUs, summing to 3.5 min.", "r²SCAN single point, 3 runs (12 atoms, spin-polarised, light settings): from 8 s (400 k-points) to 50 s (432 k-points) on 16 vCPUs (AMD EPYC), summing to 66 s.", "r²SCAN relaxation, 4 runs (spin-polarised): from 18 s (6 atoms, 567 k-points, 5 steps) to 59 s (12 atoms, 324 k-points, 5 steps) on 4 vCPUs (Intel Xeon), summing to 2.1 min.", "r²SCAN relaxation (12 atoms, 240 k-points, spin-polarised, 6 steps): 67 s on 16 vCPUs (Intel Xeon).", "r²SCAN single point (6 atoms, 800 k-points, spin-polarised, light settings): 36 s on 4 vCPUs (Intel Xeon 6975P-C).", "r²SCAN single point with band energies (6 atoms, 1,296 k-points, bands at 228 k-points, spin-polarised): 18 s on 4 vCPUs (AMD EPYC 9R45).", "Together these used 62 vCPU-minutes."]}}